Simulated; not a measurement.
{"formula": "NdAg2Ge2", "space_group": "I4/mmm", "property": "Bader charges", "method": {"name": "r²SCAN, with Bader's analysis of the density", "program": "our DFT code", "known_error": "In our tests on ten compounds of lanthanides with 4f in the core, our DFT code's charge on the lanthanide was 0.03 to 0.08 e higher than VASP's, and no other element's differed by more."}, "notes": ["A Bader charge is not an oxidation state: in a salt it's usually smaller, and in an alloy it also counts how the atoms share the space.", "Our own script averages the atoms' charges, and gives any maximum of the density on a bond between two like atoms of a non-metal or metalloid to those atoms.", "Electrons between the atoms, as in an electride, count as an atom's unless the density has a maximum there.", "The remaining notes are on the crystal's structure and ground state.", "Nd is calculated as trivalent, with its 4f electrons held in the core, so their moment and levels are left out. Its PAW file is pslibrary's, regenerated with an added f projector that was set by agreement with VASP."], "structure": {"cell": {"a": 4.285, "c": 11.049}, "sites": [["Nd", "2a", 0, 0, 0], ["Ag", "4d", 0, 0.5, 0.25], ["Ge", "4e", 0, 0, 0.39]], "relaxed_in": "r²SCAN", "starting_structure": "a calculated one from the Materials Project"}, "values": {"mean_charges_e": {"Nd": 1.58, "Ag": -0.25, "Ge": -0.54}, "mean_basin_volumes_Å3": {"Nd": 21.1, "Ag": 19.5, "Ge": 20.7}}, "ground_state": {"method": "r²SCAN", "program": "our DFT code", "energy_above_hull_meV_per_atom": 0, "magnetic_order_without_4f_moments": "none"}, "run_times": {"this_property": ["Our DFT code, r²SCAN single point with Bader charges (5 atoms, 864 k-points): 15 s on 4 vCPUs (AMD EPYC)."]}}